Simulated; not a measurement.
{"formula": "KTaBr3Cl3", "space_group": "R3m", "property": "refractive index and optical absorption", "method": {"name": "r²SCAN+rVV10 by independent particles, moved to HSE06's gap, without excitons, local fields, phonons or spin–orbit coupling", "program": "dft", "known_error": "In our tests on 54 crystals with direct gaps over 1.2 eV, it missed the refractive index measured below the gap by 3% on average, while Abbe numbers were about a quarter too high, and absorption near the edge was often only half the measured."}, "notes": ["The onsets share the error of HSE06's gap. We have no test on such crystals, and in our tests on other compounds of early transition metals HSE06 was usually wider than the measured gap, mostly an edge of absorption, by 0.4 to 1.0 eV.", "The remaining notes are on the crystal's structure and ground state.", "The gap of a halide in r²SCAN+rVV10 is typically 25 to 35% too narrow, by our tests.", "With spin–orbit coupling a gap in r²SCAN+rVV10 is usually too narrow, so it needn't be nearer the real one than the gap without."], "caution": "Some of these results are doubtful; see the notes after them.", "structure": {"cell": {"a": 7.167, "c": 17.391}, "sites": [["K", "3a", 0, 0, 0], ["Ta", "3a", 0, 0, 0.2524], ["Br", "9b", 0.1689, 0.8311, 0.8341], ["Cl", "9b", 0.156, 0.844, 0.329]], "relaxed_in": "r²SCAN+rVV10", "starting_structure": "a calculated one, made by putting other elements into a structure from the Materials Project or the Crystallography Open Database and relaxing it with the learned potential PET-OMat"}, "values": {"refractive_index_at_long_wavelengths": 1.96, "electronic_permittivity": 3.83, "refractive_index_at_589_nm": 2.08, "refractive_index_at_589_nm_by_polarisation": {"across c": 2.09, "along c": 2.06}, "birefringence_at_long_wavelengths": 0.009, "birefringence_at_589_nm": 0.028, "abbe_number": 8.1, "onset_of_direct_absorption_at_1_per_μm_eV": 2.95, "onset_above_band_gap_eV": 0.04, "onset_of_direct_absorption_at_10_per_μm_eV": 3.23, "direct_absorption_at_589_nm_per_μm": 0, "efficiency_of_an_ideal_solar_cell_0.5_μm_thick_by_direct_absorption_percent": 5.2}, "ground_state": {"method": "r²SCAN+rVV10", "program": "dft", "energy_above_hull_meV_per_atom": 30, "magnetic_order": "none"}, "notes_on_the_results": {"notes": ["Every transition is moved up by 0.73 eV, which makes the least direct gap 2.92 eV, as in HSE06. That is also its band gap, to within 0.02 eV.", "The transition across r²SCAN+rVV10's least direct gap, at Γ, is weak: its Kane energy 2|p|²/m is 0.29 eV, as a mean over polarisations (0.43 across c and 0.00 along c). That is summed over the 3 transitions within about 0.03 eV of the lowest. The first transition at that point whose mean Kane energy is 1 eV or more lies 0.78 eV higher.", "Some polarisation reaches 1 per μm at 2.94 eV, and at 3.12 eV all of them do, a spread of 0.18 eV. By axis, it is first reached at 2.94 eV across c and 3.12 eV along c.", "Up to 10 eV, the mean ε₂, smoothed by 0.1 eV, has peaks of 5.7 at 4.1 eV, 0.68 at 5.7 eV and 3.2 at 7.5 eV.", "Sunlight (AM1.5G) offers 2.4 mA/cm² above the band gap of 2.91 eV, of which a film 500 nm thick on a mirror, with no reflection at its front, absorbs 2.2. With only the radiative loss of a perfect absorber with that gap, a film's efficiency would be 5.2%.", "Spin–orbit coupling, which is left out, narrows the least direct gap by 0.13 eV, and may move the onsets by as much."]}, "run_times": {"this_property": ["HSE06 single point with band energies (8 atoms, 50 k-points, bands at 2 k-points): 10 s on 16 vCPUs (AMD EPYC).", "r²SCAN+rVV10 single point with independent-particle optics (8 atoms, 4×4×4 k-mesh, 83 bands, k·p interpolation between the k-points): 37 s on 4 vCPUs (Intel Xeon).", "r²SCAN+rVV10 single point with independent-particle optics (8 atoms, 4×4×4 k-mesh, 1 k-point for the optics, 22 empty bands): 31 s on 4 vCPUs (Intel Xeon).", "Together these used 7.2 vCPU-minutes."]}}